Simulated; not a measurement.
{"formula": "CrRh5Ir2", "space_group": "I4/mmm", "property": "Mössbauer parameters", "of": {"nucleus": "193Ir"}, "method": {"name": "r²SCAN", "program": "dft", "known_error": "These runs use the DFT code's usual PAW data, as the ground state did."}, "notes": ["The hyperfine field rests on the calculated magnetic order, leaves out its orbital and dipolar parts, which can be as large, and isn't given as a value. It has hardly been tested at this nucleus, and may be several times off.", "Spin–orbit coupling is left out, which can move the gradients at and beside Ir. In our tests it moved some heavy elements' by next to nothing, and Bi's in Bi₂Se₃ by over half.", "The gradients are those of the magnetic state, whose order, uneven filling of the orbitals or slight distortion can give a site a gradient or an asymmetry that the structure's symmetry forbids.", "The remaining notes are on the crystal's structure and ground state.", "r²SCAN puts the magnetic metals Cr, Fe and Co too low in energy beside many of their compounds, so one that has been made can seem unstable, most of all where that element is among its competing phases.", "r²SCAN can give a metal moments that are too large, or that the real one lacks, and can choose the wrong order."], "caution": "The crystal's structure or ground state is in some doubt; see the notes after the results.", "structure": {"cell": {"a": 3.797, "c": 15.289}, "sites": [["Cr", "2a", 0, 0, 0], ["Rh", "2b", 0, 0, 0.5], ["Rh", "8g", 0, 0.5, 0.1247], ["Ir", "4e", 0, 0, 0.2519]], "relaxed_in": "r²SCAN", "starting_structure": "a calculated one from the Alexandria database"}, "values": {"sites": {"Ir": {"isomer_shift_mm_per_s": 0.57, "quadrupole_splitting_mm_per_s": 0.24, "Vzz_1e21_V_per_m2": 1.59, "asymmetry": 0, "Vzz_axis": "along c", "contact_hyperfine_field_T": null}}}, "ground_state": {"method": "r²SCAN", "program": "dft", "energy_above_hull_meV_per_atom": 33, "magnetic_order": "ferromagnetic", "kind_of_order_is_decided_in_this_method": false}, "notes_on_the_results": {"notes": ["The parameters are for atoms at rest. Velocities are for the γ ray of 73 keV. The splitting has the sign of eQVzz, for the ground level's tabulated quadrupole moment Q of +751 mb (Stone, IAEA, INDC(NDS)-0833, 2021).", "At Ir the calculation gives a contact hyperfine field of +3.9 T, counted as positive along the crystal's net spin moment.", "By Löwdin's projections in the DFT code, Ir's d orbitals hold 7.85 electrons, and dxy + dx²−y² − (dxz + dyz)/2 − dz² is −0.03, with z along the axis of Vzz. These counts move charge from anions to cations, so they compare only between sites with like neighbours, and to about 0.03 electron. A positive imbalance makes Vzz more positive, but uneven p orbitals, which aren't counted, often outweigh it.", "The isomer shift is against Ir metal, from the density at the nucleus by a straight line that is fitted to the measured shifts of 7 sites. So few sites make the known error itself unsure, and five of them are complex ions, which we calculated in salts of our own choice.", "The remaining notes are on the crystal's structure and ground state.", "The magnetic order is undecided, since the lowest states are too close to rank with confidence."]}, "run_times": {"this_property": ["r²SCAN single point with electric field gradients (8 atoms, 3,888 k-points, spin-polarised): 63 s on 16 vCPUs (Intel Xeon).", "r²SCAN single point with electric field gradients on a coarser k-mesh as a check (8 atoms, 1,728 k-points, spin-polarised): 1.9 min on 4 vCPUs (Intel Xeon).", "r²SCAN single point (8 atoms, 784 k-points, spin-polarised): 72 s on 4 vCPUs (AMD EPYC).", "Together these used 29 vCPU-minutes."]}}